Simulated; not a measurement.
{"title": "The residual resistivity of amorphous Ru48Ta12N40", "composition, at.%": {"Ru": 47.9, "Ta": 12.1, "N": 40.0}, "series": ["The residual resistivity of amorphous Ru–Ta–N with Ru:Ta about 4:1", "The residual resistivity of amorphous Ru–Ta–N with about 40 at.% N"], "method": "The Kubo–Greenwood formula, summed by our own script on the levels and velocities of plane-wave PAW DFT in VASP 6.6.1, in r²SCAN, PBEsol and LDA, all on structures that PBEsol relaxed at 520 eV on 2×2×2 k-points. Each method has one self-consistent run on each cell, on 8 other inequivalent k-points, at 400 eV, with a Gaussian smearing of 0.1 eV and the PBE PAW datasets N, Ru and Ta. The runs have no spin, and no moments were tried. A periodic cell conducts perfectly by itself, so each one's conductivity, as a mean over directions, was summed with an added scattering rate η of 0.1 to 0.5 eV (a Lorentzian's half width), and fitted to 1/(ρ + aη) + cη. The result is the cells' mean ρ, and the extrapolation is our own. The atoms are at rest, so it leaves out phonons, as well as grain boundaries, surfaces, spin–orbit coupling and localisation beyond the cell.", "structures found by": "Three glasses of 140 atoms in a cube were quenched on the learned potential PET-MAD-XS, which has no spin, with every mass set to 40 u. Each random packing was held at 4200 K for 4 ps, cooled to 1260 K at a fixed volume, in 20 ps, and then further at zero pressure. The learned potential PET-MAD relaxed its atoms, and PBEsol then relaxed those and its volume. That is a far faster quench than any real one, and a deposited film may be less dense, differently ordered, partly crystalline or of several phases.", "our tests": "We haven't tested the size of the glass's cell, or the speed of its quench.", "lab check": "This method missed its lab check on glasses. r²SCAN (or PBEsol, for one with moments) was off by a factor of 1.5 on average, where our limit for passing is 1.35, against the measured resistivities of 14 amorphous alloys of transition metals with Si, Al or N. It was too low for 12 of them, and sevenfold too low for the richest in Si. It also put two of Ti with Si in the wrong order, among three pairs that differ only in composition. All were of two elements, only one had N, and none had Cu, Ru, Rh, Ir, B, C, O or two transition metals.", "results": {"r²SCAN": {"the residual resistivity, in µΩ·cm": 209, "the same from each cell alone, µΩ·cm": [193, 217, 217], "the same from η of 0.2 to 0.6 eV, µΩ·cm": 206, "states at the Fermi level, per eV and atom": 0.56}, "PBEsol": {"the residual resistivity, in µΩ·cm": 196, "the same from each cell alone, µΩ·cm": [183, 203, 203], "the same from η of 0.2 to 0.6 eV, µΩ·cm": 193, "states at the Fermi level, per eV and atom": 0.61}, "LDA": {"the residual resistivity, in µΩ·cm": 195, "the same from each cell alone, µΩ·cm": [181, 202, 202], "the same from η of 0.2 to 0.6 eV, µΩ·cm": 192, "states at the Fermi level, per eV and atom": 0.61}}, "the methods' range, as % of their mean": 7, "each element's rough share of the states at the Fermi level within the atoms' spheres, in r²SCAN, %": {"Ru": 85, "Ta": 8, "N": 8}, "the relaxed cells, in PBEsol": {"density, g/cm³": 10.5, "shortest and typical distance from an atom of the first element to the nearest of the second, Å": {"Ta–Ta": [3.0, 3.37], "Ta–N": [1.91, 2.0], "Ta–Ru": [2.56, 2.73], "N–N": [1.18, 2.68], "N–Ru": [1.83, 1.97], "Ru–Ru": [2.41, 2.57]}}, "the first cell": {"vectors, Å": [[11.903, 0.0, 0.0], [0.0, 11.903, 0.0], [0.0, 0.0, 11.903]], "atoms, Å": [["N", 0.68, 5.39, 5.48], ["N", 10.3, 7.75, 5.8], ["N", 3.33, 5.41, 8.86], ["N", 4.57, 7.57, 9.62], ["N", 2.87, 9.45, 6.36], ["N", 7.18, 2.57, 2.48], ["N", 2.21, 7.64, 11.24], ["N", 3.4, 3.63, 6.38], ["N", 8.09, 2.46, 10.93], ["N", 9.72, 10.42, 2.15], ["N", 0.03, 5.66, 11.03], ["N", 10.4, 11.77, 11.85], ["N", 6.93, 8.3, 2.67], ["N", 6.78, 5.59, 9.43], ["N", 11.32, 11.54, 3.89], ["N", 3.59, 6.34, 5.98], ["N", 3.55, 2.84, 2.4], ["N", 8.94, 11.08, 9.55], ["N", 5.75, 2.87, 5.43], ["N", 1.42, 0.4, 2.02], ["N", 0.63, 9.79, 1.38], ["N", 7.65, 11.77, 0.75], ["N", 7.62, 11.1, 3.8], ["N", 2.54, 9.38, 9.24], ["N", 2.82, 4.83, 0.48], ["N", 5.53, 8.99, 6.91], ["N", 4.51, 11.09, 9.56], ["N", 4.29, 4.73, 8.96], ["N", 4.78, 9.77, 3.84], ["N", 4.99, 1.99, 8.25], ["N", 10.64, 9.01, 11.03], ["N", 11.23, 7.26, 1.47], ["N", 2.29, 2.71, 11.15], ["N", 7.99, 8.26, 7.51], ["N", 4.94, 5.27, 3.26], ["N", 11.57, 2.72, 11.82], ["N", 4.88, 0.68, 3.0], ["N", 6.35, 9.3, 9.74], ["N", 11.87, 4.76, 1.99], ["N", 5.69, 10.09, 0.83], ["N", 5.23, 6.54, 0.03], ["N", 8.07, 6.53, 11.68], ["N", 10.43, 6.28, 8.2], ["N", 3.17, 11.18, 0.26], ["N", 1.45, 6.89, 7.75], ["N", 1.01, 3.99, 8.25], ["N", 1.28, 2.43, 4.03], ["N", 10.48, 1.7, 2.17], ["N", 11.39, 8.91, 8.23], ["N", 6.4, 5.48, 6.24], ["N", 2.45, 6.72, 2.55], ["N", 2.51, 0.94, 8.82], ["N", 1.6, 0.93, 6.11], ["N", 4.24, 0.08, 6.39], ["N", 5.79, 3.97, 11.85], ["N", 0.47, 11.35, 9.65], ["Ru", 1.65, 10.49, 2.96], ["Ru", 4.06, 3.19, 0.49], ["Ru", 8.2, 6.57, 8.42], ["Ru", 6.81, 7.44, 6.21], ["Ru", 7.06, 10.28, 11.3], ["Ru", 6.65, 1.96, 6.95], ["Ru", 5.88, 5.27, 1.44], ["Ru", 5.92, 6.94, 3.61], ["Ru", 9.78, 5.93, 6.36], ["Ru", 5.93, 10.98, 6.57], ["Ru", 7.75, 4.33, 7.18], ["Ru", 0.01, 10.44, 11.46], ["Ru", 3.16, 4.75, 2.52], ["Ru", 0.74, 0.55, 7.82], ["Ru", 9.63, 10.56, 4.2], ["Ru", 1.61, 8.84, 4.87], ["Ru", 0.57, 2.22, 2.26], ["Ru", 4.96, 11.77, 11.45], ["Ru", 7.76, 5.41, 4.79], ["Ru", 0.74, 11.31, 5.28], ["Ru", 11.14, 9.42, 6.21], ["Ru", 6.7, 9.45, 4.44], ["Ru", 6.28, 1.02, 1.63], ["Ru", 10.3, 7.75, 9.49], ["Ru", 9.89, 3.95, 4.41], ["Ru", 3.89, 2.02, 10.07], ["Ru", 10.02, 8.5, 2.37], ["Ru", 7.46, 2.78, 4.4], ["Ru", 10.28, 11.9, 6.48], ["Ru", 8.92, 8.36, 11.66], ["Ru", 2.33, 1.13, 0.42], ["Ru", 5.66, 8.15, 1.14], ["Ru", 3.48, 10.81, 5.01], ["Ru", 10.37, 3.53, 1.5], ["Ru", 8.19, 9.29, 9.14], ["Ru", 6.16, 2.09, 11.25], ["Ru", 7.98, 0.33, 5.35], ["Ru", 10.71, 2.02, 8.44], ["Ru", 9.3, 2.43, 6.37], ["Ru", 2.66, 7.27, 9.32], ["Ru", 11.53, 4.1, 6.83], ["Ru", 3.55, 8.39, 2.96], ["Ru", 10.3, 5.88, 2.59], ["Ru", 0.3, 5.74, 8.96], ["Ru", 10.09, 1.27, 4.03], ["Ru", 9.89, 5.7, 11.44], ["Ru", 8.02, 6.84, 1.73], ["Ru", 11.71, 1.04, 10.86], ["Ru", 2.91, 1.2, 3.12], ["Ru", 1.37, 2.53, 9.37], ["Ru", 5.84, 3.76, 8.95], ["Ru", 8.03, 11.83, 7.94], ["Ru", 2.32, 9.35, 0.53], ["Ru", 8.13, 4.34, 2.45], ["Ru", 8.91, 7.7, 4.49], ["Ru", 0.93, 8.04, 2.4], ["Ru", 8.55, 9.76, 6.44], ["Ru", 5.91, 0.51, 9.17], ["Ru", 5.16, 1.04, 4.9], ["Ru", 0.07, 2.05, 5.54], ["Ru", 0.6, 4.27, 3.78], ["Ru", 5.36, 3.29, 2.96], ["Ru", 8.15, 2.43, 8.94], ["Ru", 11.56, 6.87, 4.63], ["Ru", 2.19, 6.35, 4.45], ["Ru", 9.81, 4.52, 8.84], ["Ru", 9.96, 3.07, 10.81], ["Ta", 0.19, 7.61, 11.57], ["Ta", 7.75, 10.12, 2.01], ["Ta", 4.3, 8.17, 5.48], ["Ta", 0.9, 4.26, 0.21], ["Ta", 3.37, 6.81, 0.71], ["Ta", 7.57, 4.54, 10.97], ["Ta", 4.28, 10.88, 2.08], ["Ta", 3.23, 1.77, 7.06], ["Ta", 2.14, 5.13, 6.94], ["Ta", 4.77, 4.73, 5.3], ["Ta", 11.27, 11.73, 1.78], ["Ta", 2.5, 11.21, 10.14], ["Ta", 8.68, 0.46, 11.03], ["Ta", 10.72, 10.71, 8.7], ["Ta", 6.35, 7.36, 10.42], ["Ta", 4.57, 9.27, 8.66], ["Ta", 1.42, 8.86, 7.64]]}, "notes_on_the_results": {"doubts": ["Up to 2 of a cell's light atoms ended within 1.6 Å of another, and so are bonded to each other."]}, "run_times": ["melting and quenching, on the learned potential PET-MAD-XS, 3 runs (140 atoms): 990 to 999 s each on 4 vCPUs (Intel Xeon).", "relaxations with the learned potential PET-MAD, and not DFT, 3 runs (140 atoms): 41 to 51 s each on 4 vCPUs (AMD EPYC, Intel Xeon).", "PBEsol relaxation, in VASP, 8 runs (140 atoms): 644 to 3,782 s each on 32 vCPUs (AMD EPYC).", "r²SCAN single point with optical matrix elements, in VASP, 3 runs (140 atoms): 808 to 1,185 s each on 32 vCPUs (AMD EPYC).", "PBEsol single point with optical matrix elements, in VASP, 3 runs (140 atoms): 866 to 1,126 s each on 32 vCPUs (AMD EPYC).", "LDA single point with optical matrix elements, in VASP, 3 runs (140 atoms): 564 to 1,189 s each on 32 vCPUs (AMD EPYC, Intel Xeon)."]}